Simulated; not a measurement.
{"material": "amorphous SiO₂/largely crystalline HfO₂ with an oxide layer of 50% Be and 50% Ra", "family": "dipole layers between amorphous silica and largely crystalline hafnia", "design": {"dopant": "Ra", "codopant": "Be", "share": 50}, "added_cations_1e14_per_cm2": {"Be": 3.63, "Ra": 3.63}, "method": "Learned potentials made this structure. NEP89 quenched the two films, and PET-MAD relaxed them, and then, with every mass set to 25 u, melted the middle of the stack at 5000 K, held it at 3200 K for 4.5 ps, cooled it to 1400 K in 9 ps and then to 100 K, and relaxed it. r²SCAN at 500 eV (PAW, Γ point, dipole correction) then relaxed it for up to 12 steps, towards 0.12 eV/Å. Atoms tagged 0 stayed where the potentials put them, and those tagged 2 moved as one body. The undoped stacks' and crystalline oxides' values were calculated beforehand in the DFT code, with the same PAW files. A threshold shift is the vacuum step of a blank, which is the same stack with a layer of HfO₂, less this stack's.", "check_against_measurements": "This method missed its check: for six elements, differences between mean shifts were 0.32 V off, where 0.25 was allowed and predicting no change gives 0.44. That supports a large change's direction, and not its size. The other quantities are unchecked. No measured shift was compared for Be. No measured shift was compared for Ra.", "limits": "There is no silicon channel, gate metal or fixed charge, and the layer was put at the interface by hand. The potentials have no explicit long-range electrostatics. PET-MAD's energies favour large dipoles more than r²SCAN's do, so it probably exaggerates differences between layers. The slab's free faces can set its gap. The melt's height is fixed by an assumed volume for each oxide, which the added thickness mostly repeats.", "note": "This is one small glass. Its step scatters from glass to glass by 0.6 to 1.2 V, depending on the layer, so only the mean of many is a prediction. A state's shares are as the DFT code divides it among the atoms, and another division would give other shares.", "zero_of_the_shifts": "The blank only adds HfO₂ to HfO₂, which should shift nothing, yet its vacuum step lies 0.26 ± 0.05 V from that of the stack with no layer, for an unknown cause. So the zero of these shifts is unsure by about that much, and those from the blank were mostly more negative than the measured ones.", "threshold_shift_of_all_cells_V": {"mean": -0.628, "standard_error": 0.077, "cells": 128, "mean_from_the_stack_with_no_layer": -0.363}, "r2SCAN": {"vacuum_step_hafnia_less_silica_eV": -0.854, "slab_gap_eV": 3.696, "highest_filled_state_shares": {"O": 0.91, "Si": 0.01, "Hf": 0.0, "Ra": 0.04, "Be": 0.03}, "lowest_empty_state_shares": {"O": 0.39, "Si": 0.0, "Hf": 0.61, "Ra": 0.0, "Be": 0.0}, "threshold_shift_V": -0.754, "largest_force_left_eV_per_angstrom": 0.119, "dopants": {"Be": {"effective_coordination_number": 2.98, "oxygen_bond_angstrom": 1.566, "share_of_its_oxygens_on_Si": 0.6, "share_of_its_oxygens_on_Hf": 0.2}, "Ra": {"effective_coordination_number": 6.69, "oxygen_bond_angstrom": 2.861, "share_of_its_oxygens_on_Si": 0.28, "share_of_its_oxygens_on_Hf": 0.72}}, "Si_O_Si_bridges": 44, "oxygens_on_one_Si": 8, "O_O_bonds": 0}, "structure_from_the_learned_potentials": {"cell_angstrom": [10.5, 10.5, 29.0], "elements": "O O O Si O Si O Si O O O Si Si O Si O Si O O Si O O O Si Si O O O Si Si O Si O Si O Si O Si O Si O O Si O Si O O O O Si O O O O O O O O O O Si O Si O Si O O O O O Si O Hf Hf O Hf O O O O O O Hf O Hf Hf O Hf O Hf O O O O O Hf Hf Hf O O Hf O Hf O O O O Hf Hf O O O Hf O O O Hf O O Hf O O O Hf O O O O O O Hf O Hf O O O Hf O O Hf O O Hf O Ra Ra Be Ra O Be O Be O O Be O O Ra O O", "tags": "1110100110100011111010010000001110010101011001001011010100111100100011102221121221221211112211121112121211212121221211222122212121112122121212211111111111111111", "positions_angstrom": [[2.695, 5.747, 10.135], [3.632, 10.146, 12.273], [3.394, 1.883, 10.902], [3.048, 6.274, 8.606], [5.669, 5.707, 9.881], [3.704, 4.766, 6.141], [3.866, 1.414, 7.651], [4.194, 0.443, 13.568], [1.791, 5.206, 12.692], [5.513, 8.206, 5.526], [6.458, 5.336, 12.259], [8.765, 9.824, 6.459], [5.03, 0.634, 8.468], [2.208, 0.648, 5.702], [3.464, 0.246, 10.796], [8.09, 9.672, 11.682], [5.633, 7.156, 9.134], [8.244, 7.071, 11.416], [8.874, 1.811, 9.856], [8.962, 6.721, 6.65], [4.041, 6.624, 12.314], [8.94, 5.704, 7.93], [10.147, 10.12, 5.614], [3.005, 5.476, 11.701], [7.987, 1.631, 8.446], [7.657, 6.452, 5.68], [0.04, 3.918, 9.087], [5.44, 9.821, 7.577], [5.764, 9.775, 5.97], [8.961, 4.293, 8.726], [3.883, 4.137, 12.071], [7.26, 8.328, 11.368], [0.849, 1.391, 9.243], [3.611, 1.467, 6.051], [2.461, 5.691, 5.538], [5.548, 6.538, 12.915], [8.666, 0.412, 7.649], [9.763, 9.648, 11.848], [1.766, 6.825, 7.785], [0.937, 10.279, 9.274], [6.324, 6.992, 7.724], [8.0, 4.48, 10.046], [4.539, 2.742, 11.678], [6.371, 1.542, 8.518], [6.106, 6.777, 6.118], [10.075, 8.225, 12.688], [8.414, 3.063, 7.796], [5.112, 5.533, 5.715], [2.326, 9.951, 10.034], [1.471, 6.856, 6.176], [6.37, 8.271, 10.041], [10.33, 9.62, 10.291], [4.819, 0.511, 5.374], [8.525, 6.58, 14.168], [8.879, 8.308, 7.055], [5.884, 3.176, 10.872], [3.632, 4.993, 7.762], [3.628, 3.132, 5.728], [4.811, 0.07, 9.942], [10.206, 0.445, 12.692], [9.249, 6.722, 12.685], [5.625, 6.322, 14.494], [1.202, 9.896, 6.121], [1.726, 8.403, 5.641], [6.566, 4.665, 10.746], [1.096, 9.805, 7.725], [4.09, 7.516, 8.804], [7.354, 10.024, 5.642], [4.873, 1.872, 13.034], [0.322, 2.831, 11.46], [10.406, 2.492, 9.943], [10.402, 6.494, 5.908], [4.093, 9.46, 23.192], [9.35, 9.456, 23.204], [5.24, 0.707, 23.626], [2.779, 9.407, 19.38], [1.946, 4.158, 19.822], [0.314, 2.455, 21.807], [6.83, 0.794, 20.026], [5.566, 5.959, 21.807], [5.236, 4.21, 23.621], [4.778, 5.532, 18.611], [4.089, 5.957, 23.191], [8.096, 2.456, 21.621], [5.493, 0.851, 18.342], [1.431, 0.707, 22.089], [7.292, 4.24, 19.724], [2.989, 0.697, 16.518], [1.97, 2.188, 17.637], [8.202, 6.2, 19.318], [0.317, 9.457, 21.808], [8.091, 5.959, 21.62], [1.628, 9.936, 17.662], [9.965, 2.798, 18.571], [5.778, 4.216, 16.021], [1.426, 7.706, 22.085], [5.944, 4.102, 18.006], [2.921, 2.324, 19.579], [8.94, 7.995, 18.504], [2.8, 0.712, 23.564], [0.234, 0.898, 18.139], [10.493, 7.702, 23.619], [3.046, 6.218, 19.436], [5.236, 7.708, 23.622], [7.491, 5.711, 17.364], [4.113, 9.884, 17.47], [8.054, 0.708, 23.582], [7.361, 5.293, 15.341], [4.09, 2.457, 23.194], [6.916, 7.685, 20.01], [2.839, 5.954, 21.602], [6.808, 9.871, 17.876], [1.427, 4.205, 22.086], [2.845, 9.468, 21.604], [4.029, 0.544, 19.701], [5.571, 9.46, 21.812], [8.248, 2.31, 19.527], [9.991, 5.558, 19.0], [2.796, 4.209, 23.56], [9.348, 2.453, 23.203], [0.311, 5.954, 21.803], [1.663, 7.744, 19.972], [8.051, 7.708, 23.577], [6.681, 4.208, 22.103], [10.493, 4.204, 23.621], [7.101, 2.263, 17.882], [2.843, 2.455, 21.603], [4.069, 7.929, 19.212], [2.797, 7.709, 23.554], [9.282, 0.457, 19.436], [7.928, 9.405, 19.456], [2.187, 5.778, 17.68], [9.345, 5.954, 23.202], [0.385, 4.458, 16.076], [8.05, 4.207, 23.577], [8.1, 9.465, 21.621], [0.692, 4.434, 18.026], [10.497, 0.704, 23.624], [4.744, 2.852, 19.038], [6.685, 0.709, 22.106], [1.524, 0.772, 19.95], [5.57, 2.458, 21.813], [6.68, 7.708, 22.104], [8.506, 3.786, 15.043], [5.449, 7.805, 16.955], [2.993, 4.44, 15.104], [0.104, 1.951, 12.744], [7.636, 1.241, 15.291], [2.938, 0.752, 14.544], [6.469, 9.074, 14.052], [4.631, 1.728, 16.682], [10.063, 3.77, 14.965], [5.319, 10.073, 14.295], [6.221, 8.079, 12.676], [0.449, 4.267, 12.541], [9.839, 0.468, 16.488], [0.3, 3.08, 13.804], [9.885, 8.32, 15.98], [7.566, 9.066, 15.03], [9.857, 5.32, 12.354]]}, "structure_after_r2SCAN": {"cell_angstrom": [10.5, 10.5, 29.0], "elements": "O O O Si O Si O Si O O O Si Si O Si O Si O O Si O O O Si Si O O O Si Si O Si O Si O Si O Si O Si O O Si O Si O O O O Si O O O O O O O O O O Si O Si O Si O O O O O Si O Hf Hf O Hf O O O O O O Hf O Hf Hf O Hf O Hf O O O O O Hf Hf Hf O O Hf O Hf O O O O Hf Hf O O O Hf O O O Hf O O Hf O O O Hf O O O O O O Hf O Hf O O O Hf O O Hf O O Hf O Ra Ra Be Ra O Be O Be O O Be O O Ra O O", "tags": "1110100110100011111010010000001110010101011001001011010100111100100011102221121221221211112211121112121211212121221211222122212121112122121212211111111111111111", "positions_angstrom": [[2.69, 5.729, 10.114], [3.615, 10.127, 12.224], [3.412, 1.904, 10.87], [3.048, 6.274, 8.606], [5.678, 5.728, 9.88], [3.704, 4.766, 6.141], [3.866, 1.414, 7.651], [4.123, 0.438, 13.531], [1.787, 5.272, 12.672], [5.513, 8.206, 5.526], [6.462, 5.422, 12.259], [8.765, 9.824, 6.459], [5.03, 0.634, 8.468], [2.208, 0.648, 5.702], [3.47, 0.267, 10.771], [8.107, 9.755, 11.565], [5.633, 7.17, 9.129], [8.257, 7.145, 11.315], [8.886, 1.813, 9.848], [8.962, 6.721, 6.65], [4.045, 6.671, 12.229], [8.94, 5.704, 7.93], [10.147, 10.12, 5.614], [3.006, 5.5, 11.689], [7.987, 1.631, 8.446], [7.657, 6.452, 5.68], [0.04, 3.918, 9.087], [5.44, 9.821, 7.577], [5.764, 9.775, 5.97], [8.961, 4.293, 8.726], [3.874, 4.156, 12.082], [7.282, 8.407, 11.281], [0.866, 1.425, 9.198], [3.611, 1.467, 6.051], [2.461, 5.691, 5.538], [5.54, 6.66, 12.853], [8.666, 0.412, 7.649], [9.768, 9.729, 11.778], [1.766, 6.825, 7.785], [0.954, 10.317, 9.25], [6.324, 6.992, 7.724], [8.0, 4.487, 10.046], [4.534, 2.764, 11.683], [6.371, 1.542, 8.518], [6.106, 6.777, 6.118], [10.111, 8.305, 12.58], [8.414, 3.063, 7.796], [5.112, 5.533, 5.715], [2.344, 9.983, 9.986], [1.471, 6.856, 6.176], [6.384, 8.327, 9.958], [10.332, 9.664, 10.226], [4.819, 0.511, 5.374], [8.548, 6.737, 14.045], [8.879, 8.308, 7.055], [5.902, 3.213, 10.92], [3.632, 4.993, 7.762], [3.628, 3.132, 5.728], [4.83, 0.075, 9.941], [10.222, 0.515, 12.622], [9.276, 6.815, 12.582], [5.608, 6.578, 14.437], [1.202, 9.896, 6.121], [1.726, 8.403, 5.641], [6.577, 4.705, 10.765], [1.096, 9.805, 7.725], [4.09, 7.516, 8.804], [7.354, 10.024, 5.642], [4.853, 1.854, 13.015], [0.357, 2.859, 11.433], [10.42, 2.499, 9.936], [10.402, 6.494, 5.908], [3.993, 9.905, 23.014], [9.25, 9.9, 23.026], [5.14, 1.152, 23.448], [2.694, 9.823, 19.219], [1.837, 4.58, 19.657], [0.214, 2.9, 21.629], [6.713, 1.222, 19.858], [5.466, 6.404, 21.629], [5.136, 4.655, 23.443], [4.641, 5.938, 18.412], [3.989, 6.402, 23.013], [7.996, 2.901, 21.443], [5.361, 1.27, 18.176], [1.331, 1.152, 21.911], [7.17, 4.661, 19.6], [2.851, 1.0, 16.374], [1.898, 2.576, 17.445], [8.124, 6.648, 19.139], [0.217, 9.902, 21.63], [7.991, 6.404, 21.442], [1.485, 10.312, 17.516], [9.872, 3.212, 18.436], [5.762, 4.482, 15.901], [1.326, 8.151, 21.907], [5.874, 4.533, 17.883], [2.794, 2.736, 19.403], [8.836, 8.416, 18.312], [2.7, 1.157, 23.386], [0.112, 1.32, 17.941], [10.393, 8.147, 23.441], [2.927, 6.642, 19.26], [5.136, 8.153, 23.444], [7.425, 6.07, 17.233], [3.968, 10.272, 17.419], [7.954, 1.153, 23.404], [7.37, 5.535, 15.249], [3.99, 2.902, 23.016], [6.815, 8.127, 19.831], [2.739, 6.399, 21.424], [6.704, 10.33, 17.683], [1.327, 4.65, 21.908], [2.745, 9.913, 21.426], [3.927, 0.998, 19.58], [5.471, 9.905, 21.634], [8.145, 2.728, 19.358], [9.889, 5.957, 18.856], [2.696, 4.654, 23.382], [9.248, 2.898, 23.025], [0.211, 6.399, 21.625], [1.546, 8.181, 19.796], [7.951, 8.153, 23.399], [6.581, 4.653, 21.925], [10.393, 4.649, 23.443], [6.986, 2.684, 17.746], [2.743, 2.9, 21.425], [3.966, 8.33, 19.101], [2.697, 8.154, 23.376], [9.168, 0.871, 19.24], [7.822, 9.829, 19.245], [2.057, 6.195, 17.513], [9.245, 6.398, 23.024], [0.301, 4.714, 15.934], [7.95, 4.652, 23.399], [8.0, 9.91, 21.443], [0.588, 4.84, 17.87], [10.397, 1.15, 23.446], [4.577, 3.256, 18.733], [6.585, 1.154, 21.928], [1.414, 1.204, 19.78], [5.47, 2.903, 21.635], [6.58, 8.153, 21.926], [8.443, 3.976, 14.948], [5.406, 8.196, 16.834], [2.994, 4.587, 15.107], [0.106, 2.025, 12.739], [7.358, 1.506, 15.194], [2.812, 0.769, 14.413], [6.428, 9.157, 13.966], [4.528, 1.996, 16.396], [9.995, 3.923, 14.889], [5.199, 10.042, 14.288], [6.218, 8.187, 12.556], [0.447, 4.344, 12.524], [9.741, 0.917, 16.299], [0.254, 3.191, 13.759], [9.902, 8.769, 15.719], [7.561, 9.268, 14.872], [9.878, 5.408, 12.245]]}, "run_times": ["melt and quench of 2 cells with the learned potential PET-MAD, 64 runs (160 atoms): 2,158 to 6,108 s each on 4 vCPUs (AMD EPYC, Intel Xeon).", "r²SCAN relaxation, 128 runs (160 atoms): 242 to 1,417 s each on 16 vCPUs (AMD EPYC, Intel Xeon).", "HSE06 single point, 4 runs (160 atoms): 644 to 973 s each on 16 vCPUs (AMD EPYC, Intel Xeon)."]}